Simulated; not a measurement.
{"formula": "RbMnSn2Br8", "space_group": "P-1", "property": "electric field gradients and quadrupole couplings", "method": {"name": "r²SCAN+U+rVV10 (U = 1.7 eV on Mn)", "program": "dft", "known_error": "In our tests on 74 crystals, none a known magnet or with a U, 83 quadrupole couplings lay typically 10% from the measured ones, but small ones can be far off, and in four salts with nearly degenerate d orbitals Fe's Mössbauer splittings were mostly 1.6 to 3 times too large."}, "notes": ["The gradients are for atoms at rest. Vzz is the tensor's principal value of largest size. A coupling is the size of eQVzz/h, for the isotope's tabulated quadrupole moment Q (Stone, IAEA, INDC(NDS)-0833, 2021). A site's number counts its element's sites in the structure's order.", "Spin–orbit coupling is left out, which can move the gradients at and beside Sn. In our tests it moved some heavy elements' by next to nothing, and Bi's in Bi₂Se₃ by over half.", "The gradients are those of the magnetic state, whose order, uneven filling of the orbitals or slight distortion can give a site a gradient or an asymmetry that the structure's symmetry forbids. Where it makes a site's atoms differ, the largest is given. An NQR line leaves out the hyperfine field of that order, which would split it.", "The remaining notes are on the crystal's structure and ground state.", "r²SCAN+U+rVV10 can choose the wrong magnetic order, or give one to a crystal that really has none."], "caution": "Some of these results are doubtful; see the notes after them.", "values": {"sites": {"Rb": {"Vzz_1e21_V_per_m2": 2.66, "asymmetry": 0.44, "isotope": "87Rb", "quadrupole_coupling_size_MHz": 8.58, "highest_NQR_line_MHz": 4.43}, "Mn": {"Vzz_1e21_V_per_m2": -3.39, "asymmetry": 0.35, "isotope": "55Mn", "quadrupole_coupling_size_MHz": 27.0, "highest_NQR_line_MHz": 7.93}, "Sn": {"Vzz_1e21_V_per_m2": -5.39, "asymmetry": 0.53}, "Br1": {"Vzz_1e21_V_per_m2": -22.3, "asymmetry": 0.51, "Vzz_axis": "at 87° to its shortest bond (to Mn)", "isotope": "79Br", "quadrupole_coupling_size_MHz": 166, "highest_NQR_line_MHz": 86.6}, "Br2": {"Vzz_1e21_V_per_m2": 36.2, "asymmetry": 0.18, "Vzz_axis": "along its bonds to Mn and Sn", "isotope": "79Br", "quadrupole_coupling_size_MHz": 270, "highest_NQR_line_MHz": 136}, "Br3": {"Vzz_1e21_V_per_m2": 21.3, "asymmetry": 0.75, "Vzz_axis": "at 41° to its shortest bond (to Sn)", "isotope": "79Br", "quadrupole_coupling_size_MHz": 159, "highest_NQR_line_MHz": 86.9}, "Br4": {"Vzz_1e21_V_per_m2": 25.3, "asymmetry": 0.65, "Vzz_axis": "towards a neighbouring Sn", "isotope": "79Br", "quadrupole_coupling_size_MHz": 188, "highest_NQR_line_MHz": 101}}}, "structure": {"cell": {"a": 6.746, "b": 7.116, "c": 8.735, "alpha": 82.24, "beta": 70.75, "gamma": 90.67}, "sites": [["Rb", "1a", 0, 0, 0], ["Mn", "1b", 0, 0, 0.5], ["Sn", "2i", 0.4637, 0.3972, 0.2585], ["Br", "2i", 0.1482, 0.2837, 0.5852], ["Br", "2i", 0.2168, 0.7767, 0.6381], ["Br", "2i", 0.2261, 0.5591, 0.059], ["Br", "2i", 0.3484, 0.0533, 0.2118]], "relaxed_in": "r²SCAN+U+rVV10 (U = 1.7 eV on Mn)", "starting_structure": "a calculated one from the Alexandria database"}, "ground_state": {"method": "r²SCAN+U+rVV10", "program": "dft", "energy_above_hull_meV_per_atom": 124, "magnetic_order": "antiferromagnetic", "kind_of_order_is_decided_in_this_method": false}, "notes_on_the_results": {"notes": ["By Löwdin's projections, Br1's p orbital along the axis of Vzz holds 1.94 electrons, and the two across it 1.75 each on average; Br2's p orbital along the axis of Vzz holds 1.62 electrons, and the two across it 1.94 each on average; Br4's p orbital along the axis of Vzz holds 1.63 electrons, and the two across it 1.91 each on average. These counts move charge from anions to cations, so they compare only between sites with like neighbours, and to about 0.03 electron. In our tests such counts followed large changes of a gradient, but not always those of about 10%.", "At Rb, Mn and Sn, a coarser mesh of k-points may change the gradient by up to a quarter, or by 0.04 × 10²¹ V/m² where it is small.", "The remaining notes are on the crystal's structure and ground state.", "The magnetic order is undecided, since the lowest states are too close to rank with confidence.", "The electrons with a U may settle in several states, and this is the lowest that a search found in this cell.", "The ground state's Fermi level lies about 0.3 eV below a gap of about 2.8 eV, with 2 holes between them for every 24 atoms.", "The crystal comes out as a metal with its U, which suits insulators: a U favours moments, and an order of charges or orbitals that would open a gap can be missed."]}, "run_times": {"this_property": ["r²SCAN+U+rVV10 single point with electric field gradients (24 atoms, 288 k-points, spin-polarised): 2.3 min on 32 vCPUs (Intel Xeon).", "r²SCAN+U+rVV10 single point with electric field gradients (24 atoms, 120 k-points, spin-polarised): 2.2 min on 16 vCPUs (Intel Xeon).", "r²SCAN+U+rVV10 single point (24 atoms, 120 k-points, spin-polarised): 3.8 min on 16 vCPUs (Intel Xeon).", "Together these used 2.8 vCPU-hours."]}}